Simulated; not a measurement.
{"title": "Diffusion of Si through Ni₂Al₃, by Ni vacancies", "series": ["Guests in Ni₂Al₃, on the Ni site", "Si in intermetallic compounds, on a host atom's site"], "method": "Plane-wave PAW DFT in our DFT code, in a neutral periodic cell of the ideal crystal, of fixed size, at 0 K, with no zero-point energy or spin–orbit coupling. The learned potential PET-MAD-S 1.6 proposed starting structures, and gives none of the values. r²SCAN relaxed them with quicker settings: a 2×2×2 k-mesh, a smearing of 0.2 eV, coarser grids, larger cores for a host's late metals, and plane waves that fade out around 390 eV. r²SCAN's energies are single points at those structures, on a 6×6×6 mesh (interpolated from a coarser one) with that cutoff at 510 eV and a search for lower electronic and magnetic states, and are extrapolated from a smearing of 0.1 eV to none. PBEsol, RPBE and optB86b-vdW gave single points on the coarse mesh, with spin only where r²SCAN has moments and with those structures stretched to each one's own lattice, and take r²SCAN's correction for the mesh.", "search": "The potential found 38 forms and tried 113 paths between them. r²SCAN then made 24 relaxations, screened the saddles that could matter by single points, and made 12 climbing-image elastic bands, from bent starts. No saddle's vibrations were calculated. The search allows one vacancy, within 5.8 Å of the guest, and at most one host atom on a wrong site, so it leaves out clusters of vacancies. This is diffusion through the perfect lattice, while in a real film grain boundaries are often much faster.", "definitions": "The migration barrier is the highest saddle of the lowest path found on which the guest can travel without end, over the defect's lowest form. The pair has to travel as a whole, so the vacancy must also get round the guest, or leave it and come back. A binding energy is positive where the two attract. The activation energies are the highest saddle over the lone guest on its site, with and without the cost of making the vacancy, and hold at low temperature while few guests are paired. But where a vacancy costs less than the binding energy, most guests on these sites are paired in equilibrium, so the one with equilibrium vacancies counts from the pair, and equals the migration barrier. Clusters aren't allowed for. A guest that prefers another sort of site has to pay that difference too. A removed host atom goes to a reservoir at either of two limits. Each is where the host meets that pure element (face-centred cubic Ni; face-centred cubic Al) or, if that comes first, where the other element's vacancies cost nothing. Each method has its own limits, which are named as in r²SCAN. These are outer bounds, which ignore antisites, the host's other compounds and any that the guest would form. A relaxation volume is by how much the defect would swell the crystal at a fixed shape (which the bulk modulus also assumes), and directions are on the conventional cell's three axes.", "known_errors": "Against measurements, the main method's activation energies with equilibrium vacancies, taken at a pure element's chemical potential or midway between the two and not at these records' narrower limits, were 51% off on average (2.25 eV, and at worst 101% too high, for Mo in MoSi₂) for 10 cases in TiC, ZrC, NbC, NiAl, MoSi₂, TiSi₂, CoSi₂ and TiN, and 9 were too high. That misses our mark for the values. The other functionals erred alike. The cell's size and the search's limits explain a part. The rest, which wasn't tested, is probably that real samples are off stoichiometry, and diffuse by clusters of defects or along boundaries. So diffusion in a real film may be many decades faster. The barrier wasn't checked apart from the other terms. In tests, a final mesh 1.6 times as dense moved 9 barriers by 0.01 eV on average (0.4% of their size, and 0.03 eV at most), and 21 vacancies' formation energies by 0.03 eV on average (1.4% of their size, and 0.13 eV at most). Cells of twice the size moved 14 barriers by 0.09 eV on average (3.0% of their size, and 0.39 eV at most), and 12 vacancies' formation energies by 0.07 eV on average (2.3% of their size, and 0.29 eV at most). VASP in our DFT code's place moved 7 barriers by 0.01 eV on average (0.3% of their size, and 0.02 eV at most), and 4 vacancies' formation energies by 0.01 eV on average (0.3% of their size, and 0.02 eV at most). The search can miss a lower path or form. Of 53 routes that a test searched again, twice as hard and with other potentials, 4 ended with a saddle or a resting form over 0.1 eV lower, and 2 with one that much higher, by up to 23% of the barrier. Binding energies are less sure in proportion. The denser mesh moved 7 of them by 0.03 eV on average (9% of their size, and 0.06 eV at most), and the larger cells moved 10 by 0.04 eV (10%, and 0.14 eV at most).", "doubts": ["Some of these results are doubtful; see the notes after them."], "host": {"name": "Ni₂Al₃", "structure": "Ni₂Al₃ type", "space_group": "P-3m1 (164)", "r²SCAN lattice constants, Å": [4.005, 4.005, 4.869], "r²SCAN bulk modulus, GPa": 145, "supercell": "90 sites, at least 11.96 Å from their images", "formation energy, eV per atom": {"r²SCAN": -0.64, "PBEsol": -0.62, "RPBE": -0.6, "optB86b-vdW": -0.62}, "r²SCAN mean Bader charges, e": {"Ni": -2.75, "Al": 1.83}, "r²SCAN chemical potentials, in eV from the pure elements'": {"Ni-rich": {"Ni": 0.0, "Al": -1.06}, "Al-rich": {"Ni": -1.6, "Al": 0.0}}}, "values": {"migration barrier, eV": {"r²SCAN": 2.98, "PBEsol": 2.76, "RPBE": 2.57, "optB86b-vdW": 2.67}, "vacancy's formation energy, eV": {"against pure Ni": {"r²SCAN": 2.1, "PBEsol": 2.05, "RPBE": 1.93, "optB86b-vdW": 1.96}, "Ni-rich": {"r²SCAN": 2.1, "PBEsol": 2.05, "RPBE": 1.93, "optB86b-vdW": 1.96}, "Al-rich": {"r²SCAN": 0.5, "PBEsol": 0.5, "RPBE": 0.44, "optB86b-vdW": 0.42}}, "activation energy with equilibrium vacancies, eV": {"Ni-rich": {"r²SCAN": 4.88, "PBEsol": 4.59, "RPBE": 4.3, "optB86b-vdW": 4.42}, "Al-rich": {"r²SCAN": 3.29, "PBEsol": 3.03, "RPBE": 2.81, "optB86b-vdW": 2.87}}, "binding energy of the lowest pair, eV": {"r²SCAN": 0.2, "PBEsol": 0.22, "RPBE": 0.21, "optB86b-vdW": 0.22}, "activation energy at a fixed concentration of vacancies, eV": {"r²SCAN": 2.78, "PBEsol": 2.54, "RPBE": 2.37, "optB86b-vdW": 2.46}, "r²SCAN binding energy of a pair 5.77 Å apart, partly with the quicker settings, eV": -0.04, "the path's highest hop that moves the guest": {"in which": "an atom of Al moves 2.29 Å and the guest moves 2.28 Å", "its top over the lowest pair, eV": {"r²SCAN": 1.64, "PBEsol": 1.47, "RPBE": 1.41, "optB86b-vdW": 1.46}}, "directions": "That barrier is for travel in all three dimensions.", "agreement": "r²SCAN, PBEsol, RPBE and optB86b-vdW put the migration barrier from 2.57 to 2.98 eV, a spread of 14% of r²SCAN's value."}, "rates": {"about": "Each is log₁₀ of a rate in s⁻¹, as ν exp(−E/kT) with that functional's energy. ν is 5.1 THz, the frequency in a sine-shaped well of the limiting hop's r²SCAN height, length and mass. That leaves out the entropy and the number of equivalent hops, which can add two or more decades, and an error of 0.1 eV is 0.75 decades at 400 °C.", "one pair's passages over the highest saddle": {"100 °C": {"r²SCAN": -27.6, "PBEsol": -24.5, "RPBE": -22.1, "optB86b-vdW": -23.4}, "400 °C": {"r²SCAN": -9.6, "PBEsol": -7.9, "RPBE": -6.6, "optB86b-vdW": -7.3}, "800 °C": {"r²SCAN": -1.3, "PBEsol": -0.2, "RPBE": 0.6, "optB86b-vdW": 0.2}}}, "the lowest form, in r²SCAN": {"form": "The guest is on a site of Ni, 0.12 Å from its centre. Empty site: Ni (4.7 Å from the guest).", "guest's nearest atoms' distances, Å": {"Al": [2.48, 2.57, 2.57, 2.59, 2.68, 2.68, 2.7, 2.76], "Ni": [2.5, 2.5, 2.63]}, "guest's Bader charge, e": -1.83, "guest's Bader volume, Å³": 23.5, "guest's moment, μB": 0.0, "relaxation volume, Å³": 2.8, "atoms around the guest (x y z from it, Å)": "Al 0.08 -0.05 -2.48; Ni -1.85 -1.10 -1.27; Ni 0.02 2.16 -1.27; Al 2.17 1.17 -0.73; Al 0.07 -2.47 -0.73; Al 0.07 -0.04 2.58; Ni 1.99 -1.15 -1.28; Al 0.07 2.43 1.14; Al -2.07 -1.28 1.14; Al -2.23 1.29 -0.82; Al 2.19 -1.26 1.12"}, "the highest saddle, in r²SCAN": {"on a hop in which": "an atom of Ni moves 2.94 Å", "guest's nearest atoms' distances, Å": {"Al": [2.5, 2.54, 2.55, 2.57, 2.58, 2.61, 2.71, 2.76], "Ni": [2.53, 2.54, 2.61]}, "guest's moment, μB": 0.0, "relaxation volume, Å³": 6.6, "atoms around the guest (x y z from it, Å)": "Al 0.06 0.00 -2.50; Ni 0.02 2.19 -1.28; Ni -1.86 -1.13 -1.31; Al 0.11 0.02 2.54; Al -2.15 1.17 -0.74; Al 0.06 -2.45 -0.76; Al 2.16 1.21 -0.74; Al -2.04 -1.22 1.08; Ni 1.97 -1.12 -1.30; Al 0.07 2.47 1.11; Al 2.21 -1.24 1.10"}, "path": {"about": "Energies here are r²SCAN's with the quicker settings, over form A, which is the lowest with the final ones. These hops can be repeated without end, and each round advances the guest by 3.47 Å along [2 1 0] on average.", "forms": {"A": {"energy, eV": 0.0, "form": "The guest is on a site of Ni, 0.12 Å from its centre. Empty site: Ni (4.7 Å from the guest)."}, "B": {"energy, eV": 0.18, "form": "The guest is on a site of Al, 0.41 Å from its centre. Empty or shared site: Ni (2.0 Å from the guest). An atom of Al (2.7 Å from the guest) stands on a site of Ni."}, "C": {"energy, eV": 1.12, "form": "The guest is on a site of Al, 0.15 Å from its centre. Empty or shared sites: Ni (2.4 Å from the guest), Ni (2.4 Å from the guest). An atom of Al (2.7 Å from the guest) lies off the sites, 2.55 Å from an atom of Al."}, "D": {"energy, eV": 1.09, "form": "The guest is on a site of Al, 0.21 Å from its centre. Empty or shared sites: Ni (2.3 Å from the guest), Ni (2.3 Å from the guest). An atom of Al (2.6 Å from the guest) lies off the sites, 2.57 Å from an atom of Al."}, "E": {"energy, eV": 0.22, "form": "The guest is on a site of Ni, 0.08 Å from its centre. Empty site: Ni (4.0 Å from the guest)."}, "F": {"energy, eV": 1.12, "form": "The guest is on a site of Ni, 0.08 Å from its centre. Empty or shared sites: Ni (4.0 Å from the guest), Ni (4.2 Å from the guest). An atom of Ni (5.0 Å from the guest) lies off the sites, 2.43 Å from an atom of Al."}, "G": {"energy, eV": 0.22, "form": "The guest is on a site of Ni, 0.06 Å from its centre. Empty site: Ni (4.2 Å from the guest)."}}, "hops": [{"from": "A", "to": "B", "in which": "the guest moves 1.92 Å and an atom of Al moves 1.89 Å", "top, eV": 0.8}, {"from": "B", "to": "C", "in which": "an atom of Al moves 2.91 Å", "top, eV": 1.48}, {"from": "C", "to": "D", "in which": "an atom of Ni moves 2.66 Å", "top, eV": 2.86}, {"from": "D", "to": "E", "in which": "an atom of Al moves 2.29 Å and the guest moves 2.28 Å", "top, eV": 1.61}, {"from": "E", "to": "F", "in which": "an atom of Ni moves 2.94 Å", "top, eV": 2.96}, {"from": "F", "to": "G", "in which": "an atom of Ni moves 2.93 Å", "top, eV": 2.89}, {"from": "G", "to": "F", "in which": "an atom of Ni moves 2.93 Å", "top, eV": 2.89}, {"from": "F", "to": "E", "in which": "an atom of Ni moves 2.94 Å", "top, eV": 2.96}, {"from": "E", "to": "D", "in which": "an atom of Al moves 2.29 Å and the guest moves 2.28 Å", "top, eV": 1.61}, {"from": "D", "to": "C", "in which": "an atom of Ni moves 2.66 Å", "top, eV": 2.86}, {"from": "C", "to": "B", "in which": "an atom of Al moves 2.91 Å", "top, eV": 1.48}, {"from": "B", "to": "A", "in which": "the guest moves 1.92 Å and an atom of Al moves 1.89 Å", "top, eV": 0.8}]}, "notes_on_the_results": {"doubts": ["With the highest saddle the whole cell distorts (its far half by 0.12 Å), so that energy may depend much on the cell's size.", "A host atom's hop limits the path, and atoms can take wrong sites well under its top. Cycles with two host atoms on wrong sites weren't tried, so the barrier is an upper bound."]}, "run_times": ["r²SCAN relaxation of the perfect supercell, in our DFT code (90 atoms): 26 s on 16 vCPUs (AMD EPYC).", "r²SCAN single points at the full cutoff, on the fine mesh with a search for lower electronic states, and on the coarse mesh, in our DFT code, 10 runs (89 to 90 atoms): 24 to 30 s each on one H100.", "single points in PBEsol, RPBE, optB86b-vdW, in our DFT code, 4 runs (89 to 90 atoms): 9 to 29 s each on one H100.", "relaxations of a reference crystal or molecule in each functional, in our DFT code, 8 runs (1 to 8 atoms): 6 to 34 s each on 8 vCPUs (AMD EPYC, Intel Xeon).", "a search for forms and paths with the learned potential PET-MAD-S 1.6, which only proposes structures (89 atoms): 1,531 s on 8 vCPUs (Intel Xeon).", "a stretch of the search for the lowest path, which is many r²SCAN relaxations and elastic bands, in our DFT code (89 atoms): 214 s on one H100.", "a search for single sites' forms with the learned potential PET-MAD-S 1.6, which only proposes structures, 2 runs (89 to 90 atoms): 63 to 301 s each on 4 vCPUs (AMD EPYC).", "r²SCAN relaxations of one site, in our DFT code, 2 runs (89 to 90 atoms): 38 to 50 s each on 8 vCPUs (AMD EPYC, AMD EPYC 9755)."]}